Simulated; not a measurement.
{"formula": "Ca2La2Pd3", "space_group": "R-3m", "property": "relaxed structure and formation energy", "method": {"name": "r²SCAN", "program": "dft", "known_error": "On alloys and other crystals with few anions or none in our tests, it missed measured formation enthalpies by 0.05 eV per atom and volumes by 1.5% on average. Its competing phases and elements may have used any of our builds. Put on one zero, their energies agreed within 0.13 meV per atom in nine of ten, but about one magnetic run in fifty ended in another state."}, "notes": ["A learned potential took the relaxation's first steps, and DFT finished it. No distortion of lower symmetry was looked for, except any that an order of spins or orbitals brings, so the crystal may be unstable against one.", "The hull is built from a list of measured and predicted phases of these elements, in the same method. Most of those were relaxed by a learned potential and then loosely by DFT, which in a few left the potential's cell as it was.", "In our tests the cohesive energies of 22 transition metals missed by 0.4 eV per atom on average, and a compound carries its elements' errors in proportion.", "The states at the Fermi level are averaged over about 0.1 eV.", "A label such as Pd1 counts that element's sites, in the structure's order.", "The formation energy is relative to fcc Ca, double hcp La and fcc Pd (ferromagnetic in r²SCAN, unlike the real metal; the moments lower that metal by about 10 meV per Pd atom).", "Our list of phases has no other structure of this formula, so none was compared."], "structure": {"cell": {"a": 5.101, "c": 24.583}, "sites": [["Ca", "6c", 0, 0, 0.1279], ["La", "6c", 0, 0, 0.3784], ["Pd", "3a", 0, 0, 0], ["Pd", "6c", 0, 0, 0.2541]], "relaxed_in": "r²SCAN", "before_relaxation": {"source": "a calculated one from the Alexandria database", "space_group": "R-3m", "cell": {"a": 5.135, "c": 24.609}, "sites": [["Ca", "6c", 0, 0, 0.1278], ["La", "6c", 0, 0, 0.378], ["Pd", "3a", 0, 0, 0], ["Pd", "6c", 0, 0, 0.2543]]}}, "values": {"formation_energy_eV_per_atom": -0.652, "energy_above_hull_meV_per_atom": 63, "cohesive_energy_eV_per_atom": 4.13, "band_gap_eV": 0.0, "states_at_fermi_level_per_eV_per_atom": 0.71, "unenhanced_sommerfeld_coefficient_mJ_per_K2_per_mol_of_atoms": 1.67, "density_g_per_cm3": 6.09, "volume_Å3_per_atom": 26.38, "magnetic_order": "none", "dimensions_of_bonding": 3, "is_polar": false, "nearest_neighbours_Å": {"La–Pd": 3.05, "Ca–Pd": 3.1}, "neighbours": {"Ca": "5 Pd (1 at 3.10, 1 at 3.14 and 3 at 3.18 Å), 3 Ca at 3.51 Å and 3 La at 3.58 Å", "La": "7 Pd (1 at 3.05, 3 at 3.06 and 3 at 3.15 Å), 3 Ca at 3.58 Å and 3 La at 3.69 Å", "Pd1": "2 Ca at 3.14 Å, 6 La at 3.15 Å and 6 Pd at 3.53 Å", "Pd2": "4 La (1 at 3.05 and 3 at 3.06 Å), 4 Ca (1 at 3.10 and 3 at 3.18 Å) and 3 Pd at 3.53 Å"}, "lowest_mixture_of_other_formulas": [{"formula": "LaPd", "space_group": "Cmcm", "share_of_atoms": 0.571, "formation_energy_eV_per_atom": -0.844, "structure_is_from": "the Materials Project"}, {"formula": "Ca7Pd3", "space_group": "Pnma", "share_of_atoms": 0.286, "formation_energy_eV_per_atom": -0.503, "structure_is_by_analogy": true}, {"formula": "Ca3Pd2", "space_group": "R-3", "share_of_atoms": 0.143, "formation_energy_eV_per_atom": -0.621, "structure_is_from": "the Materials Project"}], "energy_above_that_mixture_meV_per_atom": 63}, "notes_on_the_results": {"notes": ["No lower state came from starting with parallel or opposed spins."]}, "run_times": {"relaxation_and_ground_state": ["The learned potential PET-MAD, first guess at the structure, which DFT may not use (7 atoms): 14 s on 4 vCPUs (AMD EPYC).", "r²SCAN single point, 10 runs: from 7 s (7 atoms, 196 k-points, light settings) to 78 s (14 atoms, 98 k-points, spin-polarised, light settings) on 4 vCPUs (AMD EPYC), summing to 3.4 min.", "r²SCAN single point, 2 runs (14 atoms, 128 k-points, spin-polarised, light settings): 17 to 20 s each on 16 vCPUs (AMD EPYC).", "r²SCAN relaxation (7 atoms, 242 k-points, 5 steps): 19 s on 4 vCPUs (AMD EPYC).", "r²SCAN single point with band energies (7 atoms, 256 k-points, bands at 150 k-points): 9 s on 16 vCPUs (AMD EPYC).", "Together these used 28 vCPU-minutes."]}}